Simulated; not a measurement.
{"formula": "Sr2GdRuO6", "space_group": "P2_1/c", "property": "surface energy and band edges", "of": {"face": "(1 0 -1)", "termination": "O, with O at 0.23 Å and O at 0.90 Å beneath it as cut"}, "method": {"name": "r²SCAN on a slab, with HSE06 for the band edges that are marked so", "program": "dft", "known_error": "Magnets with a gap are untested, and on ten faces of other crystals ionisation energies were on average 0.8 eV too low in r²SCAN and 0.4 eV off in HSE06, and up to 1.7 and 1.1 too low."}, "notes": ["The slab was started in the crystal's magnetic order, and no other was tried at the face.", "The band edges are the crystal's own, and leave out the face's states in the gap.", "The moments are sizes, for each element's outermost atoms, however deep those lie. Each is within a sphere whose radius is about 0.4 of its atom's shortest bond, so a change in that bond at the face changes the value by that alone.", "The cut breaks 12.5 Sr–O (2.53 to 2.78 Å), 4.2 Gd–O (2.26 Å) and 4.2 Ru–O (1.96 Å) bonds per nm², besides 4.2 Sr–O (3.31 Å) contacts, for the two new faces together.", "The slab's atoms weren't shaken in DFT, so any distortion that orders the orbitals at the face may have been missed. In our tests with a U on six faces whose ions have a choice of orbitals, shaking lowered two surface energies, by 12 and 23%.", "The slab is bare and stoichiometric. A learned potential (PET-OMat, with Tb for Gd) chose its cut and starting positions, from which r²SCAN relaxed it, with its middle held. A reconstruction may have been missed.", "The remaining notes are on the crystal's structure and ground state.", "r²SCAN can choose the wrong magnetic order, or give one to a crystal that really has none."], "caution": "The crystal's structure or ground state is in some doubt; see the notes after the results.", "values": {"surface_energy_J_per_m2": 1.25, "ionisation_energy_eV": 5.17, "electron_affinity_eV": 4.1, "ionisation_energy_hse06_eV": 6.15, "electron_affinity_hse06_eV": 3.79, "gap_at_face_eV": 0.93, "filled_surface_states_above_valence_top_eV": 0.14, "tensile_surface_stress_averaged_over_directions_N_per_m": 0.9, "outer_atoms_move_out_from_slab_middle_A": {"O": -0.34}, "moment_within_spheres_of_topmost_atoms_μB": {"Ru": 1.37, "Gd": 6.73}, "their_moment_within_spheres_in_the_crystal_μB": {"Ru": 1.6, "Gd": 6.82}}, "structure": {"cell": {"a": 5.792, "b": 5.852, "c": 10.013, "beta": 124.9}, "sites": [["Sr", "4e", 0.2596, 0.0374, 0.7507], ["Gd", "2a", 0, 0, 0], ["Ru", "2d", 0.5, 0, 0.5], ["O", "4e", 0.1922, 0.0203, 0.2689], ["O", "4e", 0.2713, 0.6959, 0.0397], ["O", "4e", 0.3498, 0.23, 0.0422]], "relaxed_in": "r²SCAN", "starting_structure": "a calculated one from the Materials Project", "slab": {"atoms": 120, "thickness_A": 17.4, "surface_cell": {"a": 8.21, "b": 11.7, "gamma": 90.0}}}, "ground_state": {"method": "r²SCAN", "program": "dft", "energy_above_hull_meV_per_atom": 0, "magnetic_order": "antiferromagnetic"}, "notes_on_the_results": {"notes": ["The remaining notes are on the crystal's structure and ground state.", "In rougher runs, whose k-points may differ, another magnetic order lies only 1.9 meV per Gd or Ru atom above the one that is given, and has a gap in r²SCAN that is about 0.4 eV wider.", "Without a U, the gap in r²SCAN of a compound with moments on an open d shell can be several times too narrow.", "The ground state leaves out spin–orbit coupling, which is strong on Ru, and can change or remove the moments, and with them the order and any gap."]}, "run_times": {"this_property": ["The learned potential PET-OMat, first guess at the structure, which DFT may not use (40 atoms): 14 s on 4 vCPUs (AMD EPYC).", "The learned potential PET-OMat, screening and relaxations of candidate slabs, 4 runs: from 2.8 min (at most 96 atoms, 1 face) to 13 min (at most 200 atoms, 8 faces) on 16 vCPUs (AMD EPYC), summing to 24 min.", "r²SCAN single point, 9 runs (spin-polarised): from 19 s (40 atoms, 3×3×3 k-mesh) to 8.0 min (120 atoms, 16 k-points, cell with vacuum) on 16 vCPUs (AMD EPYC), summing to 26 min.", "r²SCAN relaxation in a fixed cell, 3 runs (80 atoms, 4 k-points, spin-polarised, cell with vacuum): from 1.7 min (6 steps) to 3.2 min (7 steps) on 16 vCPUs, summing to 7.8 min.", "r²SCAN single point (80 atoms, 16 k-points, spin-polarised, cell with vacuum): 9 s on one H100 GPU.", "r²SCAN single point, 3 runs (spin-polarised): from 19 s (40 atoms, 30 k-points) to 76 s (80 atoms, 6 k-points, cell with vacuum) on 16 vCPUs (AMD EPYC), summing to 2.4 min.", "r²SCAN single point, 2 runs (spin-polarised): 35 s (40 atoms, 30 k-points) and 3.6 min (80 atoms, 6 k-points, cell with vacuum) on 4 vCPUs.", "r²SCAN relaxation in a fixed cell, 3 runs (120 atoms, spin-polarised, cell with vacuum): from 4.0 min (4 k-points, 5 steps) to 6.7 min (9 k-points, 6 steps) on 16 vCPUs (AMD EPYC), summing to 15 min.", "r²SCAN single point with band energies, 4 runs (spin-polarised): from 20 s (40 atoms, 16 k-points, bands at 1 k-point) to 12 min (120 atoms, 12 k-points, bands at 17 k-points, cell with vacuum) on 16 vCPUs (AMD EPYC), summing to 29 min.", "HSE06 single point with band energies (40 atoms, 16 k-points, bands at 1 k-point, spin-polarised): 51 s on 32 vCPUs (AMD EPYC).", "HSE06 single point, 3 runs (80 atoms, 4 k-points, spin-polarised, cell with vacuum): 4.8 to 6.6 min each on 16 vCPUs (AMD EPYC), summing to 17 min.", "Together these used 33 vCPU-hours and 9 s of an H100.", "These runs were for 3 cuts of its faces together."]}}